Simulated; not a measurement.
{"formula": "GdRu2P2", "space_group": "I4/mmm", "property": "plasma frequency and Fermi velocity", "method": {"name": "r²SCAN", "program": "The DFT code and BoltzTraP2 26.3.1", "known_error": "In our tests on 28 metals, its plasma frequencies missed the measured ones by 13% in the median and were mostly too high, most of all in the magnets Fe and FeSn, at 1.7 and 2.6 times the measured."}, "notes": ["BoltzTraP2 interpolated the bands from 2023 irreducible k-points. The sums over the Fermi surface are at 300 K, without spin–orbit coupling. The plasma frequency is Drude's, unscreened. All electrons are taken to have one mean free path λ, which isn't calculated. Correlations that make electrons heavier are left out.", "These are the figures of the magnetic order that is given, and can change much with that order.", "The remaining notes are on the crystal's structure and ground state.", "r²SCAN can choose the wrong magnetic order in a metal."], "values": {"plasma_frequency_eV": 3.58, "rms_fermi_velocity_1e5_m_per_s": 5.13, "resistivity_times_mean_free_path_1e-16_ohm_m2": 21.2, "lowest_plasma_frequency_eV": 3.31, "highest_plasma_frequency_eV": 4.08, "resistivity_times_mean_free_path_along_best_axis_1e-16_ohm_m2": 17.2, "resistivity_times_mean_free_path_along_worst_axis_1e-16_ohm_m2": 24.0}, "structure": {"cell": {"a": 4.037, "c": 9.676}, "sites": [["Gd", "2a", 0, 0, 0], ["Ru", "4d", 0, 0.5, 0.25], ["P", "4e", 0, 0, 0.3724]], "relaxed_in": "r²SCAN", "starting_structure": "a calculated one from the Materials Project"}, "ground_state": {"method": "r²SCAN", "program": "dft", "energy_above_hull_meV_per_atom": 0, "magnetic_order": "antiferromagnetic"}, "notes_on_the_results": {"notes": ["The plasma frequency is 3.31 eV in the ab plane and 4.08 along c, with a root mean square of 3.58.", "The resistivity times λ is 24.0 × 10⁻¹⁶ Ω m² in the ab plane and 17.2 along c, with a harmonic mean of 21.2."]}, "run_times": {"this_property": ["r²SCAN single point with band energies, 12 runs (10 atoms, 576 k-points, spin-polarised): from 14 s (bands at 60 k-points) to 33 s (bands at 675 k-points) on 16 vCPUs (AMD EPYC), summing to 5.0 min.", "BoltzTraP2, band interpolation and Boltzmann transport, 5 runs (10 atoms): from 6 s (10 bands, 60 irreducible k-points) to 25 s (12 bands, 2,023 irreducible k-points) on 4 vCPUs (AMD EPYC), summing to 63 s.", "Together these used 84 vCPU-minutes."]}}